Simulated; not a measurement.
{"formula": "RbLiSnSe3", "space_group": "P2_1/m", "property": "refractive index and optical absorption", "method": {"name": "r²SCAN+rVV10 by independent particles, moved to HSE06's gap, without excitons, local fields, phonons or spin–orbit coupling", "program": "dft", "known_error": "In our tests on 54 crystals with direct gaps over 1.2 eV, it missed the refractive index measured below the gap by 3% on average, while Abbe numbers were about a quarter too high, and absorption near the edge was often only half the measured."}, "notes": ["The onsets share the error of HSE06's gap. In our tests on 150 semiconductors to which it gave 1 to 4 eV, HSE06 missed the measured gap by 0.3 eV on average, and was up to about 1 eV too narrow in ionic ones."], "caution": "Some of these results are doubtful; see the notes after them.", "values": {"refractive_index_at_long_wavelengths": 2.5, "electronic_permittivity": 6.23, "refractive_index_at_589_nm": 2.96, "refractive_index_at_589_nm_by_polarisation": {"at 18° from a": 2.67, "along b": 2.92, "at 40° from c": 3.25}, "birefringence_at_long_wavelengths": 0.238, "birefringence_at_589_nm": 0.587, "abbe_number": null, "onset_of_direct_absorption_at_1_per_μm_eV": 1.88, "onset_above_band_gap_eV": 0.34, "onset_of_direct_absorption_at_10_per_μm_eV": 2.47, "direct_absorption_at_589_nm_per_μm": 4.3, "efficiency_of_an_ideal_solar_cell_0.5_μm_thick_by_direct_absorption_percent": 23.6}, "structure": {"cell": {"a": 8.985, "b": 4.076, "c": 9.57, "beta": 111.24}, "sites": [["Rb", "2e", 0.2291, 0.25, 0.2698], ["Li", "2e", 0.0802, 0.25, 0.5962], ["Sn", "2e", 0.6838, 0.25, 0.1489], ["Se", "2e", 0.1212, 0.25, 0.8719], ["Se", "2e", 0.5334, 0.25, 0.8526], ["Se", "2e", 0.7788, 0.25, 0.4421]], "relaxed_in": "r²SCAN+rVV10", "starting_structure": "a calculated one from the Open Quantum Materials Database"}, "ground_state": {"method": "r²SCAN+rVV10", "program": "dft", "energy_above_hull_meV_per_atom": 34, "magnetic_order": "none"}, "notes_on_the_results": {"notes": ["Every transition is moved up by 0.46 eV, which makes the least direct gap 1.54 eV, as in HSE06. That is also its band gap.", "The transition across r²SCAN+rVV10's least direct gap, at Γ, is weak: its Kane energy 2|p|²/m is 0.54 eV, as a mean over polarisations. The first transition at that point whose mean Kane energy is 1 eV or more lies 0.35 eV higher.", "Direct absorption that is under 1 per μm, but can still matter in a thick piece, begins at the least direct gap of 1.54 eV.", "Some polarisation reaches 1 per μm at 1.60 eV, and at 2.02 eV all of them do, a spread of 0.42 eV. The first polarisation lies along b and the last at 24° from c, 90° apart.", "Up to 9 eV, the mean ε₂, smoothed by 0.1 eV, has peaks of 4.3 at 2.8 eV and 12 at 5.9 eV.", "Light of 589 nm lies above the direct gap, so the index there is the real part of a complex one, which we haven't tested and which can change fast with the wavelength. The mean index rises by 0.1875 from 656 to 486 nm, for an Abbe number of 10.4, which doesn't count, since the crystal absorbs at or near those wavelengths.", "Sunlight (AM1.5G) offers 27.5 mA/cm² above the band gap of 1.54 eV, of which a film 500 nm thick on a mirror, with no reflection at its front, absorbs 20.7. With only the radiative loss of a perfect absorber with that gap, a film's efficiency would be 23.6%.", "Spin–orbit coupling, which is left out, narrows the least direct gap by 0.05 eV, and may move the onsets by as much.", "The remaining notes are on the crystal's structure and ground state.", "At its size, the gap in r²SCAN+rVV10 is typically 20 to 40% too narrow, by our tests, and can be under half the real one."]}, "run_times": {"this_property": ["HSE06 single point with band energies (12 atoms, 48 k-points, bands at 4 k-points): 18 s on 16 vCPUs (AMD EPYC).", "r²SCAN+rVV10 single point with independent-particle optics (12 atoms, 60 k-points, 30-point k-mesh for the optics, 133 bands, k·p interpolation between the k-points): 2.3 min on 4 vCPUs (Intel Xeon).", "r²SCAN+rVV10 single point with independent-particle optics (12 atoms, 60 k-points, 1 k-point for the optics, 19 empty bands): 75 s on 4 vCPUs (Intel Xeon).", "Together these used 19 vCPU-minutes."]}}